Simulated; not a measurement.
{"material": "amorphous La₂Hf₂O₇", "defect": "N in place of O", "method": "These results are calculated by density functional theory, in the hybrid HSE06 unless a key names another functional. The film is modelled by 6 periodic cells, with no surface, which were chosen from 8 for a low energy and a wide gap. First the learned potential PET-MAD-S 1.6 quenched them from the melt at about 80 K/ps, with springs to keep hot anions from pairing. r²SCAN then aged each by keeping whichever of over 100 local disturbances lowered it, and r²SCAN+rVV10 relaxed it to zero stress. Plain r²SCAN then relaxed its atoms once more. Each site is a random O atom of a cell. The film only relaxes about the defect, and isn't melted or annealed with it, so an impurity that was there during growth may be bonded otherwise. Our plane-wave PAW DFT code relaxed each charge at fixed volume and spin, first in r²SCAN (500 eV) from distorted starts and from the neighbouring charges' structures, and then in HSE06 (450 eV) from the best of those, at Γ. Spin–orbit coupling and zero-point motion are left out. Charged cells have Kumagai and Oba's correction, and vertical levels that of Gake et al., both in our own code, with the film's dielectric constants from perturbation theory in r²SCAN, at Γ in one to three of its cells.", "known_error": "In our tests, mostly on vacancies, H and main-group guests in oxides and nitrides, a site's thermodynamic level in HSE06 moved by 0.05 eV in VASP at the same structures (root mean square), by 0.2 in a cell four times as large, and by 0.2 with 60% more starts, which moved a mean of six sites by 0.1. Most hardly moved, and a few by 1 eV or more. Those starts moved HSE06's vertical levels by 0.4 eV, and formation energies in both HSE06 and r²SCAN by 0.2, apart from two sites in Si₃N₄. Where we compared them, HSE06's gaps of such cells lay from about 1.5 eV under measured ones (SiO₂ and AlN) to about 1 over (Nb₂O₅), so whether a level near an edge is in a real film's gap isn't settled.", "check_against_measurements": "In HSE06, eleven vertical levels in amorphous oxides were 0.9 eV from measured absorption, photoemission and detrapping energies (root mean square), which misses our bar of 0.6, though an absorption also has the attraction that these leave out. The error in a change was 1.2 eV, against 2.1 for predicting none. HSE06's thermodynamic levels in two silicate glasses failed against redox potentials in melts: under 80% of pairs were in order, and changes were worse than predicting none. A melt compensates each charge and these cells don't, and the errors follow the defect's charge, by about 1 eV for each unit.", "definitions": "A level is the Fermi level at which two relaxed charges are equal in energy, whatever barrier lies between them. A vertical level keeps the atoms of its first charge, and has no attraction between electron and hole. Each method's edges are its own highest filled and lowest empty levels of the same cell with nothing added. They can be tail states, and they and the film's own traps can lie on the miscoordinated atoms that a fast quench leaves. U is the level at which a charge gains an electron less that at which it loses one. It is given only at sites where every carrier is on or beside the defect, so its mean needn't be the difference of the mean levels. A carrier counts as spread if under about half of it lies in a sphere of 15 atoms' volume. So small a cell can't hold a shallow, hydrogen-like state. A state with no unpaired electron is spin-restricted. Each method has its own state of each charge, which is the lowest that it found, except that one with a spread carrier has to be 0.7 eV lower to count, and one with a carrier trapped elsewhere 0.5 eV. Charges that weren't tried can be lower, as the film itself can trap further carriers. A bond is any contact within 0.45 Å of the covalent radii's sum that no third atom bridges at over 80°. Formation energies have the Fermi level at the method's own valence edge, and exchange atoms with N₂ molecules and O₂ molecules. They leave out what the glass itself gained, where undoing the defect shows a gain.", "charges_tried": ["+1", "0", "−1"], "sites": 6, "levels": [{"charges": "+1/0", "above_valence_edge_in_hse06_ev": {"mean": 2.2, "standard_deviation": 0.21, "sites": 6}, "below_conduction_edge_in_hse06_ev": {"mean": 3.13, "standard_deviation": 0.24, "sites": 6}, "above_valence_edge_by_site_in_hse06_ev": [2.21, 2.16, 2.07, 2.37, 1.91, 2.51], "above_valence_edge_in_r2scan_ev": {"mean": 1.33, "standard_deviation": 0.19, "sites": 6}}, {"charges": "0/−1", "above_valence_edge_in_hse06_ev": {"mean": 2.2, "standard_deviation": 0.42, "sites": 6}, "below_conduction_edge_in_hse06_ev": {"mean": 3.13, "standard_deviation": 0.43, "sites": 6}, "above_valence_edge_by_site_in_hse06_ev": [2.47, 2.09, 2.49, 2.46, 2.28, 1.4], "above_valence_edge_in_r2scan_ev": {"mean": 1.44, "standard_deviation": 0.38, "sites": 6}}, {"charges": "+1/−1", "above_valence_edge_in_hse06_ev": {"mean": 2.2, "standard_deviation": 0.17, "sites": 6}, "below_conduction_edge_in_hse06_ev": {"mean": 3.13, "standard_deviation": 0.2, "sites": 6}, "above_valence_edge_by_site_in_hse06_ev": [2.34, 2.13, 2.28, 2.41, 2.1, 1.96], "above_valence_edge_in_r2scan_ev": {"mean": 1.38, "standard_deviation": 0.18, "sites": 6}}], "vertical_levels": [{"from_charge": "0", "to_charge": "+1", "above_valence_edge_in_hse06_ev": {"mean": 0.32, "standard_deviation": 0.29, "sites": 6}, "below_conduction_edge_in_hse06_ev": {"mean": 5.02, "standard_deviation": 0.24, "sites": 6}, "above_valence_edge_by_site_in_hse06_ev": [0.19, 0.05, 0.57, 0.56, 0.57, -0.05], "notes_on_hse06": ["At 1 of the 6 sites it lies within the valence band."]}, {"from_charge": "0", "to_charge": "−1", "above_valence_edge_in_hse06_ev": {"mean": 3.46, "standard_deviation": 0.42, "sites": 6}, "below_conduction_edge_in_hse06_ev": {"mean": 1.88, "standard_deviation": 0.43, "sites": 6}, "above_valence_edge_by_site_in_hse06_ev": [3.77, 3.31, 3.66, 3.75, 3.58, 2.66]}, {"from_charge": "−1", "to_charge": "0", "above_valence_edge_in_hse06_ev": {"mean": 0.92, "standard_deviation": 0.38, "sites": 6}, "below_conduction_edge_in_hse06_ev": {"mean": 4.41, "standard_deviation": 0.41, "sites": 6}, "above_valence_edge_by_site_in_hse06_ev": [1.19, 0.88, 1.33, 0.88, 1.01, 0.23]}], "u_by_charge_in_hse06_ev": {"0": {"mean": -0.01, "standard_deviation": 0.57, "sites": 6}}, "states_in_hse06": [{"charge": "+1", "sites_by_where_its_carriers_lie": {"on or beside the defect": 6}, "sites_where_it_is_the_lowest_of_the_charges_tried_somewhere_in_the_gap": 6, "sites_by_unpaired_electrons": {"0": 6}, "sites_with_a_new_bond_between_anions": {"N–O": 6}, "bonds_of_the_added_N": {"La": {"mean_number": 1.8, "mean_length_angstrom": 2.55}, "Hf": {"mean_number": 1.5, "mean_length_angstrom": 2.24}, "O": {"mean_number": 1.0, "mean_length_angstrom": 1.5}}, "formation_energy_in_hse06_ev": {"mean": 3.16, "standard_deviation": 0.26, "sites": 6}, "formation_energy_in_r2scan_ev": {"mean": 3.98, "standard_deviation": 0.26, "sites": 6}}, {"charge": "0", "sites_by_where_its_carriers_lie": {"on or beside the defect": 6}, "sites_where_it_is_the_lowest_of_the_charges_tried_somewhere_in_the_gap": 4, "sites_by_unpaired_electrons": {"1": 6}, "sites_by_element_with_most_spin": {"N": 6}, "spin_on_the_added_N_where_the_state_has_unpaired_electrons": {"mean": 0.87, "standard_deviation": 0.04, "sites": 6}, "bonds_of_the_added_N": {"Hf": {"mean_number": 1.8, "mean_length_angstrom": 2.26}, "La": {"mean_number": 1.8, "mean_length_angstrom": 2.63}}, "formation_energy_in_hse06_ev": {"mean": 5.36, "standard_deviation": 0.1, "sites": 6}, "formation_energy_in_r2scan_ev": {"mean": 5.31, "standard_deviation": 0.1, "sites": 6}}, {"charge": "−1", "sites_where_it_is_the_lowest_of_the_charges_tried_somewhere_in_the_gap": 6, "sites_by_unpaired_electrons": {"0": 6}, "bonds_of_the_added_N": {"Hf": {"mean_number": 1.8, "mean_length_angstrom": 2.15}, "La": {"mean_number": 1.8, "mean_length_angstrom": 2.52}}, "formation_energy_in_hse06_ev": {"mean": 7.56, "standard_deviation": 0.41, "sites": 6}, "formation_energy_in_r2scan_ev": {"mean": 6.75, "standard_deviation": 0.38, "sites": 6}}], "film": {"cells": 6, "atoms_in_a_cell": {"Hf": 20, "La": 20, "O": 70}, "atoms_of_all_its_cells_by_number_of_bonds_in_r2scan": {"Hf": {"5": 11, "6": 97, "7": 12}, "La": {"5": 4, "6": 22, "7": 49, "8": 41, "9": 4}, "O": {"2": 1, "3": 117, "4": 283, "5": 19}}, "density_in_r2scan_rvv10_g_per_cm3": 7.65, "static_dielectric_constant_in_r2scan": 21.95, "electronic_dielectric_constant_in_r2scan": 4.19, "gap_in_hse06_ev": 5.33, "gap_in_r2scan_ev": 4.24, "cells_found_to_trap_one_hole_stably_with_nothing_added_in_hse06": "6 of 6", "level_of_that_hole_above_valence_edge_in_hse06_ev": {"mean": 0.78, "standard_deviation": 0.09, "sites": 6}, "cells_found_to_trap_one_electron_stably_with_nothing_added_in_hse06": "6 of 6", "level_of_that_electron_above_valence_edge_in_hse06_ev": {"mean": 4.6, "standard_deviation": 0.2, "sites": 6}}, "run_times": ["a batch of r²SCAN relaxations in our DFT code, 74 runs (110 atoms): 15 to 1,113 s each on 16 vCPUs (AMD EPYC).", "a batch of HSE06 relaxations in our DFT code, 32 runs (2 to 110 atoms): 13 to 1,077 s each on 16 vCPUs (AMD EPYC).", "a batch of HSE06 single points in our DFT code, 6 runs (110 atoms): 412 to 654 s each on 16 vCPUs (AMD EPYC)."]}